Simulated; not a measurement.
{"step": "cyclo[C(C(CH3)2)CH(O)CHC(CH2)CHCH]* + O* → cyclo[C(C(CH2)(CH3))CH(O)CHC(CH2)CHCH]* + OH*", "face": "Ru(0001)", "about": "Part of a network of reactions for the thermal atomic layer deposition of Ru on itself. The slab was cut from the crystal at rev-vdW-DF2's lattice (a = 2.711, c = 4.276 Å), and is 6.4 Å thick, with its lowest 50% of atoms held. In rev-vdW-DF2's tests of this slab with Cl, CO and an adatom, a finer k-mesh than the energies' moved an energy of adsorption by up to 0.01 eV (0.5%), a wider cell (where the site was the same) by 0.01 eV (0.6%), and more held layers by 0.07 eV (3.3%), where the percentages are of those energies' mean size.", "method": "Plane-wave PAW DFT in our DFT code. rev-vdW-DF2 made the structures and vibrations, from starts that learned potentials proposed, and r²SCAN+rVV10, optB88-vdW and RPBE are single points on those structures. optB88-vdW is close kin to rev-vdW-DF2, so their agreement shows little, and RPBE has no dispersion, so it binds large fragments too weakly. A star marks what is adsorbed. Each fragment is alone in its cell on a clean face, where a film that grows is crowded and rough. Energies are electronic, with no zero-point energy unless they say so. The slab is Ru100, with its lowest 50 atoms held, in a cell of 1.59 nm² by 25 Å, with a dipole correction. Its k-mesh is 2×2 shifted for structures and 3×3 shifted for energies, which are extrapolated from a Gaussian smearing of 0.2 eV. Each energy had a search for lower electronic states. rev-vdW-DF2's also tested for a magnet, and the other methods have spin only where it found one. Wavenumbers are with the slab held still, so by the reduced mass the stretch of a bond to one of its atoms is too low, by up to about half where that atom is much the lighter. Reactants and products are each at their lowest found, and apart, from runs that aren't among those timed here. Atoms count as bonded within 1.22 times the sum of their covalent radii plus 0.1 Å, and hollows of different stacking aren't told apart.", "search": "The learned potential PET-MAD began 18 scans and 40 guesses with the bonds half made, and refined the lowest, which it also tried at 24 other places. Another learned potential climbed from 32 copies of the lowest tops. DFT tried 3 of the lowest paths, and a lower one may exist. Moves between sites and conformers are taken to be faster than the step. One calculator jumped between all these structures, which is the likely cause of any warning on its trajectory's energy.", "known_errors": ["Against 15 barriers of small molecules on Ru, Rh, Ir and NiAl, derived from measurements (three are those of functionals that match molecular beams, one of them RPBE), the mean absolute error was 0.41 eV (46% of the mean size) in rev-vdW-DF2, 0.50 (55%) in r²SCAN+rVV10, 0.35 (39%) in optB88-vdW and 0.16 (18%) in RPBE. On average rev-vdW-DF2 put the 7 from the gas 0.56 eV (77%) too low, the 5 splittings on the surface 0.29 eV (31%) too low and the 3 recombinations 0.28 eV (22%) too high. In rev-vdW-DF2, 29 differences between them of over 0.2 eV (0.87 on average) were 58% off, and 86% had the right sign. So rev-vdW-DF2 missed our pass mark (0.2 eV and 25%, with differences under 50% off and 85% right in sign). RPBE met it. Trends between faces are barely tested. No measured case had a halogen, a precursor or a large ligand, or was on Mo or a silicide.", "A random 162 steps were searched again on PET-MAD alone, about three times as hard and from another seed. In rev-vdW-DF2 its top was over 0.1 eV lower (about 14% of a typical barrier) in 24, and that much higher in 11. Only 10 of the lower ones were converged saddles that lead to the products, and those were at most 0.5 eV lower.", "As a test of the program alone, VASP made r²SCAN+rVV10 single points on the same structures for 1099 steps of smaller fragments without spin. Its barriers differed from our DFT code's by a mean 0.004 eV (0.6% of their mean size), and by at most 0.03."], "outcome": "The top is a saddle that was converged on DFT's forces, with a negative curvature along its mode. DFT relaxations from its two sides gave the structures before and after it. Those could stop at 0.05 eV/Å, so either may be a shelf and no true minimum.", "top_above_the_reactants_eV": {"rev-vdW-DF2": 1.01, "r²SCAN+rVV10": 1.08, "optB88-vdW": 1.11, "RPBE": 1.11, "range": "0.10 eV, 9% of their mean size (0.10 eV without RPBE)"}, "reaction_energy_eV": {"rev-vdW-DF2": -0.03, "r²SCAN+rVV10": -0.08, "optB88-vdW": 0.05, "RPBE": 0.09, "range": "0.17 eV, of values near zero (0.13 eV without RPBE)", "signs": "differ"}, "rates": {"about": "By transition-state theory, at kT/h over the highest in free energy of the top and the two sides, with no tunnelling, diffusion or count of equivalent paths. Where two fragments meet, a constant is per site, and is to be multiplied by both coverages. The adsorbate's atoms vibrate harmonically on a rigid slab, with imaginary modes and those under 50 cm⁻¹ raised to that, which understates the entropy of what is loosely bound.", "°C": [200, 300, 400], "forward": {"rev-vdW-DF2_zero_point_change_to_the_top_eV": -0.18, "rev-vdW-DF2_prefactor_over_the_top_at_300_°C_per_s": "5.4e+12", "log10_rate_constant_per_s": {"rev-vdW-DF2": [3.8, 5.4, 6.6], "r²SCAN+rVV10": [3.0, 4.8, 6.0], "optB88-vdW": [2.7, 4.5, 5.8], "RPBE": [2.7, 4.5, 5.8], "range": [1.1, 0.9, 0.8], "range_without_RPBE": [1.1, 0.9, 0.8]}}, "backward": {"rev-vdW-DF2_zero_point_change_to_the_top_eV": -0.15, "rev-vdW-DF2_prefactor_over_the_top_at_300_°C_per_s": "4.1e+12", "log10_rate_constant_per_s": {"rev-vdW-DF2": [3.2, 4.8, 6.0], "r²SCAN+rVV10": [1.8, 3.7, 5.1], "optB88-vdW": [2.9, 4.6, 5.8], "RPBE": [3.3, 5.0, 6.1], "range": [1.5, 1.3, 1.0], "range_without_RPBE": [1.4, 1.1, 0.9]}}}, "in_rev-vdW-DF2": {"apart": {"cyclo[C(C(CH3)2)CH(O)CHC(CH2)CHCH]*": "C to 1 Ru (×6); H to 1 Ru; O to 1 Ru", "O*": "O to 3 Ru", "cyclo[C(C(CH2)(CH3))CH(O)CHC(CH2)CHCH]*": "C to 1 Ru (×7); H to 1 Ru; O to 1 Ru", "OH*": "O to 3 Ru"}, "along_the_path": {"before": {"eV_against_the_top_on_the_structures_mesh": -0.7, "parting_C15–H16_Å": 1.19, "forming_H16–O24_Å": 2.25, "bonded": "C to 1 Ru (×7); H to 1 Ru (×2); O to 1 Ru; O to 3 Ru"}, "top": {"eV_against_the_top_on_the_structures_mesh": 0.0, "parting_C15–H16_Å": 1.49, "forming_H16–O24_Å": 1.34, "bonded": "C to 1 Ru (×7); O to 1 Ru; O to 3 Ru"}, "after": {"eV_against_the_top_on_the_structures_mesh": -0.97, "parting_C15–H16_Å": 3.18, "forming_H16–O24_Å": 0.97, "bonded": "C to 1 Ru (×6); H to 1 Ru; O to 1 Ru; O to 3 Ru"}}, "at_the_top": {"bonds_to_the_slab_Å": {"C1–Ru(s)": [2.18], "C5–Ru(s)": [2.18], "C7–Ru(s)": [2.36], "C9–Ru(s)": [2.16], "C10–Ru(s)": [2.3], "C15–Ru(s)": [2.29], "O21–Ru(s)": [1.98], "C22–Ru(s)": [2.15], "O24–Ru(s)": [2.06, 2.07, 2.39]}, "own_bonds_Å": {"C1–C4": 1.46, "C4–C5": 1.45, "C5–C7": 1.46, "C7–C9": 1.44, "C9–C10": 1.49, "C10–C11": 1.52, "C10–C15": 1.46, "C9–C19": 1.53, "C19–O21": 1.42, "C4–C22": 1.45, "C19–C22": 1.53}, "bader_charge_e": -1.69, "bader_charges_e": {"C1": -0.15, "C4": -0.06, "C5": -0.12, "C7": -0.12, "C9": -0.11, "C10": -0.08, "C11": -0.02, "C15": -0.21, "C19": 0.54, "O21": -0.96, "C22": -0.14, "O24": -0.93}, "work_function_eV": {"clean": 5.29, "with_it": 4.49}, "d_band_centre_of_the_bonded_atoms_when_clean_eV": -1.46, "largest_move_of_a_slab_atom_Å": 0.24, "wavenumbers_cm-1": "1473i 105 113 124 200 222 240 292 294 314 329 340 343 350 362 398 408 444 465 469 488 501 522 542 598 611 643 660 670 734 755 764 841 854 872 903 924 935 956 977 988 996 1038 1064 1112 1159 1190 1223 1226 1248 1254 1276 1281 1338 1343 1373 1385 1388 1401 1416 1482 2532 2786 2901 2967 2972 2974 2989 3030 3045 3047 3060", "structure_Å": "C1 0.00 0.00 2.22; H2 0.16 1.01 2.62; H3 -0.88 -0.49 2.65; C4 1.20 -0.83 2.15; C5 2.51 -0.21 2.16; H6 2.62 0.76 2.64; C7 3.70 -1.06 2.10; H8 4.64 -0.56 2.32; C9 3.65 -2.50 2.13; C10 4.90 -3.30 2.20; C11 6.15 -2.57 2.62; H12 7.01 -3.25 2.74; H13 6.49 -1.70 1.97; H14 5.98 -2.05 3.59; C15 4.90 -4.73 2.50; H16 5.07 -5.96 1.66; H17 5.77 -5.05 3.09; H18 3.94 -5.15 2.83; C19 2.31 -3.14 2.53; H20 2.31 -3.27 3.64; O21 2.14 -4.43 1.98; C22 1.12 -2.27 2.13; H23 0.17 -2.68 2.51; O24 5.13 -7.29 1.52; Ru(s) -0.29 0.18 0.06; Ru(s) 2.43 0.20 0.02; Ru(s) 3.76 -2.15 0.00; Ru(s) 5.14 -4.48 0.23; Ru(s) 2.37 -4.51 0.01; Ru(s) 1.03 -2.17 -0.02; Ru(s) 5.12 -9.15 0.02; Ru(s) 3.78 -6.91 0.00; Ru(s) 6.49 -6.89 0.03"}}, "notes": ["Whatever has over nine atoms other than H is in a wider cell than the rest. Each energy is taken against its own cell's clean slab."], "run_times": ["a search for a fragment's poses with the learned potential PET-MAD (123 atoms): 1,057 s on 16 vCPUs (AMD EPYC).", "a search for a step's saddles with the learned potential PET-MAD (124 atoms): 3,007 s on 16 vCPUs (AMD EPYC).", "rev-vdW-DF2 search for a saddle and its ends in our DFT code, with the learned potential PET-MAD choosing the steps (124 atoms): 2,295 s on 16 vCPUs (AMD EPYC).", "rev-vdW-DF2 relaxation of a slab in our DFT code (100 atoms): 82 s on 16 vCPUs (AMD EPYC).", "rev-vdW-DF2 single point on a slab in our DFT code, with a search for lower electronic states, 3 runs (100 to 124 atoms): 47 to 1,244 s each on 16 vCPUs (AMD EPYC).", "r²SCAN+rVV10 single point on a slab in our DFT code, with a search for lower electronic states, 2 runs (100 to 124 atoms): 266 to 538 s each on 16 vCPUs (AMD EPYC).", "optB88-vdW single point on a slab in our DFT code, with a search for lower electronic states, 2 runs (100 to 124 atoms): 78 to 150 s each on 16 vCPUs (AMD EPYC).", "RPBE single point on a slab in our DFT code, with a search for lower electronic states, 2 runs (100 to 124 atoms): 54 to 127 s each on 16 vCPUs (AMD EPYC).", "searches for saddles and their ends with a learned potential, and not DFT (124 atoms): 19 s on one shared H100.", "rev-vdW-DF2 force constants of an adsorbate by finite differences in our DFT code, 4 runs (124 atoms): 1,460 to 2,073 s each on 16 vCPUs (AMD EPYC)."]}